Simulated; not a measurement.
{"formula": "Ca2SiO4", "space_group": "Pnma", "property": "core-level binding energy in X-ray photoemission", "of": {"line": "Si 2p3/2"}, "method": {"name": "HSE06 without the valence electrons' spin–orbit coupling, with a core electron taken out of one atom in a supercell of 56 atoms, and the valence electrons relaxed (ΔSCF)", "program": "dft", "known_error": "In our tests without moments, this calculation in HSE06 missed 25 measured lines of B to Ti by 0.45 eV on average, mostly on the low side."}, "notes": ["The hole leaves the supercell charged. The DFT code adds 0.77 eV for its periodic images, with the electrons' permittivity of 2.8 that it gives in r²SCAN.", "Counted from the valence band's top, an energy tells as much of that top as of the atom's charge, and a spectrum that is counted from the Fermi level would lie higher.", "The energies are the calculation's own, with no measured line to set their scale. In the supercell, the DFT code's search for a lower state of the electrons was off. Satellites, vibrations and surfaces are left out.", "The remaining notes are on the crystal's structure and ground state.", "The gap in r²SCAN is typically 20 to 30% too narrow, by our tests."], "values": {"binding_energy_from_the_valence_band_top_eV": 97.98, "counted_from": "the valence band's top"}, "structure": {"cell": {"a": 11.206, "b": 6.748, "c": 5.075}, "sites": [["Ca", "4a", 0, 0, 0], ["Ca", "4c", 0.2193, 0.25, 0.4903], ["Si", "4c", 0.4036, 0.25, 0.9272], ["O", "4c", 0.0391, 0.25, 0.7028], ["O", "4c", 0.4073, 0.25, 0.2475], ["O", "8d", 0.1623, 0.5555, 0.297]], "relaxed_in": "r²SCAN", "starting_structure": "a measured one from the Crystallography Open Database"}, "ground_state": {"method": "r²SCAN", "program": "dft", "energy_above_hull_meV_per_atom": 0, "magnetic_order": "none"}, "notes_on_the_results": {"notes": ["The same calculation in plain r²SCAN gives 100.51 eV. Part of that difference is the core's own, and alike in all of the element's crystals."]}, "run_times": {"this_property": ["HSE06 single point (28 atoms, 16 k-points): 24 s on 16 vCPUs (AMD EPYC).", "r²SCAN DFPT permittivity and Born charges with their ground state (28 atoms, 24 k-points, further k-points of its own for the field's response): 17 s on 16 vCPUs (AMD EPYC).", "pydefect, image-charge correction: 3 s on 4 vCPUs (Intel Xeon).", "HSE06 ΔSCF core-level binding energy from a ground state and a spin-polarised core-hole run (56 atoms, 8 k-points): 16 min on 16 vCPUs (AMD EPYC).", "r²SCAN single point (28 atoms, 16 k-points): 8 s on 4 vCPUs (AMD EPYC).", "r²SCAN ΔSCF core-level binding energy from a ground state and a spin-polarised core-hole run (56 atoms, 8 k-points): 36 s on 16 vCPUs (AMD EPYC).", "Together these used 4.6 vCPU-hours."]}}